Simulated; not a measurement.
{"material": "amorphous Si₀.₉Zn₀.₁O₁.₉ on 4H-SiC", "family": "amorphous insulators on GaN and silicon carbide", "design": {"channel": "4H-SiC", "host": "Si", "guest": "Zn", "share": 0.1, "nitrogen": 0}, "what": "one periodic stack of amorphous Si₀.₉Zn₀.₁O₁.₉ and 4H-SiC(0001), with two interfaces", "formula": "Zn4C120H24O84Si154", "method": "Quenched from the melt with the learned potential PET-MAD, and partly relaxed in r²SCAN with the channel's inner planes held. The barriers use this stack's line-up, HSE06 edges for the channel, and dielectric-dependent PBE0 edges for the vibrating glass. The channel is two mirrored halves, whose backs are capped with hydrogen and face each other across a gap.", "check_against_measurements": {"summary": "Barriers for holes were compared with 18 photoemission values from three groups, mostly of simple oxides on GaN. A change of insulator within one group's values was 0.63 eV off, against 1.03 eV for predicting no change, but among the metal oxides alone it was hardly better than predicting no change. Barriers for electrons failed the same check (1.6 eV off, no better than no change), and oxynitrides, the interface's own dipole and the other properties are unchecked.", "properties": {"barrier for holes": {"bar": "missed, with an error in a change of 0.63 eV, where 0.5 was allowed and predicting no change gives 1.03", "least_change_taken_as_resolved": "0.65 eV"}}, "failed": {"barrier for electrons": "an error in a change of 1.63 eV, against a bar of 0.50 and 1.60 for predicting no change"}}, "known_limit": "Against 12 measured cases on GaN and SiC, ten of this method's conduction edges were within about 0.8 eV, as often high as low. MgO's was about 3 eV too low, and that of an oxide of Al and Ti 1.5 eV too high. So a change in the barrier for electrons between insulators was no better than predicting none.", "caveats": ["By our own rule, a cell is partly crystallised if its cations' strongest Bragg peak is over half a perfect crystal's. Glassy ones have 0.15 to 0.4 of it, and some lie between.", "The hybrid's gaps of these glasses can miss those of real films by about 2 eV either way. Silica's is 9.9 eV against a measured 8.9 (Afanas'ev and Stesmans, 2000), and MgO's barriers on GaN are 2.3 eV for holes and 0.1 for electrons, against a measured 1.2 and 2.8 (Supardan and colleagues, 2019)."], "against_photoemission": "This very pair wasn't compared. In the check's SiO₂ on 4H-SiC, the insulator's conduction edge over the channel's valence edge is 0.13 eV above one group's measured value, and the barrier for holes is 0.88 eV above one group's measured value. This design may miss by another amount.", "quench_ps": 13.8, "partly_crystallised": false, "strongest_bragg_peak_of_the_cations": 0.208, "barriers_ev": {"electrons": 2.692, "holes": 3.071}, "r2scan_gap_at_one_k_point_ev": 1.759, "largest_force_left_ev_angstrom": 0.064, "structure_from_learned_potential": {"lattice_angstrom": [[9.228, 5.328, 0.0], [-9.228, 5.328, 0.0], [0.0, 0.0, 46.989]], "sites_fractional": [["Si", 0.0007, 0.5063, 0.5806], ["Si", 0.164, 0.8343, 0.5811], ["Si", 0.0009, 0.0002, 0.5829], ["Si", 0.1665, 0.3415, 0.5838], ["Si", 0.3294, 0.6701, 0.5814], ["Si", 0.3265, 0.1675, 0.5862], ["Si", 0.4995, 0.5082, 0.5844], ["Si", 0.6707, 0.8329, 0.5825], ["Si", 0.4972, 0.9955, 0.5845], ["Si", 0.6756, 0.3355, 0.5853], ["Si", 0.8354, 0.6678, 0.5822], ["Si", 0.8282, 0.1649, 0.5844], ["C", 0.1663, 0.67, 0.5673], ["C", 0.3332, 0.0034, 0.5713], ["C", 0.1659, 0.1716, 0.5705], ["C", 0.3325, 0.5032, 0.5696], ["C", 0.5019, 0.8337, 0.5697], ["C", 0.5009, 0.3354, 0.5743], ["C", 0.6681, 0.6662, 0.5694], ["C", 0.8346, 0.0025, 0.5705], ["C", 0.6626, 0.1643, 0.5707], ["C", 0.8316, 0.5006, 0.5686], ["C", 0.9986, 0.8351, 0.5683], ["C", 0.9963, 0.334, 0.5707], ["Si", 0.1666, 0.6672, 0.5283], ["Si", 0.3337, 0.0012, 0.5302], ["Si", 0.1668, 0.1677, 0.5301], ["Si", 0.3332, 0.5004, 0.5296], ["Si", 0.5006, 0.8336, 0.5296], ["Si", 0.5002, 0.3335, 0.5312], ["Si", 0.6668, 0.6662, 0.5295], ["Si", 0.8336, 0.0007, 0.5299], ["Si", 0.6656, 0.1661, 0.5302], ["Si", 0.8324, 0.4998, 0.5291], ["Si", 0.9995, 0.8335, 0.5289], ["Si", 0.9992, 0.3329, 0.5299], ["C", 0.1667, 0.5, 0.5163], ["C", 0.3333, 0.8333, 0.5163], ["C", 0.1667, 1.0, 0.5163], ["C", 0.3333, 0.3333, 0.5163], ["C", 0.5, 0.6667, 0.5163], ["C", 0.5, 0.1667, 0.5163], ["C", 0.6667, 0.5, 0.5163], ["C", 0.8333, 0.8333, 0.5163], ["C", 0.6667, 1.0, 0.5163], ["C", 0.8333, 0.3333, 0.5163], ["C", 0.0, 0.6667, 0.5163], ["C", 0.0, 0.1667, 0.5163], ["Si", 0.1667, 0.5, 0.476], ["Si", 0.3333, 0.8333, 0.476], ["Si", 0.1667, 1.0, 0.476], ["Si", 0.3333, 0.3333, 0.476], ["Si", 0.5, 0.6667, 0.476], ["Si", 0.5, 0.1667, 0.476], ["Si", 0.6667, 0.5, 0.476], ["Si", 0.8333, 0.8333, 0.476], ["Si", 0.6667, 1.0, 0.476], ["Si", 0.8333, 0.3333, 0.476], ["Si", 0.0, 0.6667, 0.476], ["Si", 0.0, 0.1667, 0.476], ["C", 0.1667, 0.6667, 0.4626], ["C", 0.3333, 0.0, 0.4626], ["C", 0.1667, 0.1667, 0.4626], ["C", 0.3333, 0.5, 0.4626], ["C", 0.5, 0.8333, 0.4626], ["C", 0.5, 0.3333, 0.4626], ["C", 0.6667, 0.6667, 0.4626], ["C", 0.8333, 0.0, 0.4626], ["C", 0.6667, 0.1667, 0.4626], ["C", 0.8333, 0.5, 0.4626], ["C", 0.0, 0.8333, 0.4626], ["C", 0.0, 0.3333, 0.4626], ["Si", 0.1667, 0.6667, 0.4224], ["Si", 0.3333, 0.0, 0.4224], ["Si", 0.1667, 0.1667, 0.4224], ["Si", 0.3333, 0.5, 0.4224], ["Si", 0.5, 0.8333, 0.4224], ["Si", 0.5, 0.3333, 0.4224], ["Si", 0.6667, 0.6667, 0.4224], ["Si", 0.8333, 0.0, 0.4224], ["Si", 0.6667, 0.1667, 0.4224], ["Si", 0.8333, 0.5, 0.4224], ["Si", 0.0, 0.8333, 0.4224], ["Si", 0.0, 0.3333, 0.4224], ["C", 1.0, 0.5, 0.4092], ["C", 0.1667, 0.8333, 0.4092], ["C", 0.0, 0.0, 0.4092], ["C", 0.1667, 0.3333, 0.4092], ["C", 0.3333, 0.6667, 0.4092], ["C", 0.3333, 0.1667, 0.4092], ["C", 0.5, 0.5, 0.4092], ["C", 0.6667, 0.8333, 0.4092], ["C", 0.5, 1.0, 0.4092], ["C", 0.6667, 0.3333, 0.4092], ["C", 0.8333, 0.6667, 0.4092], ["C", 0.8333, 0.1667, 0.4092], ["Si", 1.0, 0.5, 0.3689], ["Si", 0.1667, 0.8333, 0.3689], ["Si", 0.0, 0.0, 0.3689], ["Si", 0.1667, 0.3333, 0.3689], ["Si", 0.3333, 0.6667, 0.3689], ["Si", 0.3333, 0.1667, 0.3689], ["Si", 0.5, 0.5, 0.3689], ["Si", 0.6667, 0.8333, 0.3689], ["Si", 0.5, 1.0, 0.3689], ["Si", 0.6667, 0.3333, 0.3689], ["Si", 0.8333, 0.6667, 0.3689], ["Si", 0.8333, 0.1667, 0.3689], ["C", 0.1667, 0.6667, 0.3554], ["C", 0.3333, 0.0, 0.3554], ["C", 0.1667, 0.1667, 0.3554], ["C", 0.3333, 0.5, 0.3554], ["C", 0.5, 0.8333, 0.3554], ["C", 0.5, 0.3333, 0.3554], ["C", 0.6667, 0.6667, 0.3554], ["C", 0.8333, 0.0, 0.3554], ["C", 0.6667, 0.1667, 0.3554], ["C", 0.8333, 0.5, 0.3554], ["C", 0.0, 0.8333, 0.3554], ["C", 0.0, 0.3333, 0.3554], ["H", 0.1667, 0.6667, 0.3327], ["H", 0.3333, 0.0, 0.3327], ["H", 0.1667, 0.1667, 0.3327], ["H", 0.3333, 0.5, 0.3327], ["H", 0.5, 0.8333, 0.3327], ["H", 0.5, 0.3333, 0.3327], ["H", 0.6667, 0.6667, 0.3327], ["H", 0.8333, 0.0, 0.3327], ["H", 0.6667, 0.1667, 0.3327], ["H", 0.8333, 0.5, 0.3327], ["H", 0.0, 0.8333, 0.3327], ["H", 0.0, 0.3333, 0.3327], ["Si", 0.9969, 0.4991, 0.9998], ["Si", 0.1643, 0.835, 0.0068], ["Si", 0.0025, 0.0046, 0.9989], ["Si", 0.1656, 0.3363, 0.9997], ["Si", 0.3306, 0.6648, 0.9987], ["Si", 0.3364, 0.1769, 0.9987], ["Si", 0.5007, 0.5029, 0.0013], ["Si", 0.6686, 0.8387, 1.0], ["Si", 0.5029, 0.002, 0.9995], ["Si", 0.6644, 0.336, 0.0002], ["Si", 0.8333, 0.6697, 0.9978], ["Si", 0.8324, 0.1673, 0.001], ["C", 0.1657, 0.6676, 0.0132], ["C", 0.3342, 0.0043, 0.011], ["C", 0.1689, 0.1713, 0.0125], ["C", 0.3326, 0.5024, 0.0135], ["C", 0.4969, 0.8326, 0.0126], ["C", 0.5001, 0.3359, 0.0148], ["C", 0.6681, 0.6712, 0.0127], ["C", 0.8348, 0.002, 0.014], ["C", 0.6651, 0.1689, 0.0137], ["C", 0.833, 0.5026, 0.0124], ["C", 0.9987, 0.8352, 0.0137], ["C", 0.9988, 0.3346, 0.0136], ["Si", 0.1664, 0.6662, 0.0541], ["Si", 0.3343, 0.0018, 0.0537], ["Si", 0.1672, 0.1682, 0.0531], ["Si", 0.3334, 0.5005, 0.0535], ["Si", 0.4997, 0.8327, 0.0532], ["Si", 0.4998, 0.3338, 0.054], ["Si", 0.6671, 0.6677, 0.0532], ["Si", 0.8337, 0.0003, 0.0536], ["Si", 0.6666, 0.1671, 0.0537], ["Si", 0.8329, 0.5002, 0.0531], ["Si", 0.9989, 0.8333, 0.0541], ["Si", 0.9994, 0.333, 0.0536], ["C", 0.1667, 0.5, 0.0669], ["C", 0.3333, 0.8333, 0.0669], ["C", 0.1667, 1.0, 0.0669], ["C", 0.3333, 0.3333, 0.0669], ["C", 0.5, 0.6667, 0.0669], ["C", 0.5, 0.1667, 0.0669], ["C", 0.6667, 0.5, 0.0669], ["C", 0.8333, 0.8333, 0.0669], ["C", 0.6667, 1.0, 0.0669], ["C", 0.8333, 0.3333, 0.0669], ["C", 0.0, 0.6667, 0.0669], ["C", 0.0, 0.1667, 0.0669], ["Si", 0.1667, 0.5, 0.1072], ["Si", 0.3333, 0.8333, 0.1072], ["Si", 0.1667, 1.0, 0.1072], ["Si", 0.3333, 0.3333, 0.1072], ["Si", 0.5, 0.6667, 0.1072], ["Si", 0.5, 0.1667, 0.1072], ["Si", 0.6667, 0.5, 0.1072], ["Si", 0.8333, 0.8333, 0.1072], ["Si", 0.6667, 1.0, 0.1072], ["Si", 0.8333, 0.3333, 0.1072], ["Si", 0.0, 0.6667, 0.1072], ["Si", 0.0, 0.1667, 0.1072], ["C", 0.1667, 0.6667, 0.1206], ["C", 0.3333, 0.0, 0.1206], ["C", 0.1667, 0.1667, 0.1206], ["C", 0.3333, 0.5, 0.1206], ["C", 0.5, 0.8333, 0.1206], ["C", 0.5, 0.3333, 0.1206], ["C", 0.6667, 0.6667, 0.1206], ["C", 0.8333, 0.0, 0.1206], ["C", 0.6667, 0.1667, 0.1206], ["C", 0.8333, 0.5, 0.1206], ["C", 0.0, 0.8333, 0.1206], ["C", 0.0, 0.3333, 0.1206], ["Si", 0.1667, 0.6667, 0.1608], ["Si", 0.3333, 0.0, 0.1608], ["Si", 0.1667, 0.1667, 0.1608], ["Si", 0.3333, 0.5, 0.1608], ["Si", 0.5, 0.8333, 0.1608], ["Si", 0.5, 0.3333, 0.1608], ["Si", 0.6667, 0.6667, 0.1608], ["Si", 0.8333, 0.0, 0.1608], ["Si", 0.6667, 0.1667, 0.1608], ["Si", 0.8333, 0.5, 0.1608], ["Si", 0.0, 0.8333, 0.1608], ["Si", 0.0, 0.3333, 0.1608], ["C", 1.0, 0.5, 0.174], ["C", 0.1667, 0.8333, 0.174], ["C", 0.0, 0.0, 0.174], ["C", 0.1667, 0.3333, 0.174], ["C", 0.3333, 0.6667, 0.174], ["C", 0.3333, 0.1667, 0.174], ["C", 0.5, 0.5, 0.174], ["C", 0.6667, 0.8333, 0.174], ["C", 0.5, 1.0, 0.174], ["C", 0.6667, 0.3333, 0.174], ["C", 0.8333, 0.6667, 0.174], ["C", 0.8333, 0.1667, 0.174], ["Si", 1.0, 0.5, 0.2143], ["Si", 0.1667, 0.8333, 0.2143], ["Si", 0.0, 0.0, 0.2143], ["Si", 0.1667, 0.3333, 0.2143], ["Si", 0.3333, 0.6667, 0.2143], ["Si", 0.3333, 0.1667, 0.2143], ["Si", 0.5, 0.5, 0.2143], ["Si", 0.6667, 0.8333, 0.2143], ["Si", 0.5, 1.0, 0.2143], ["Si", 0.6667, 0.3333, 0.2143], ["Si", 0.8333, 0.6667, 0.2143], ["Si", 0.8333, 0.1667, 0.2143], ["C", 0.1667, 0.6667, 0.2278], ["C", 0.3333, 0.0, 0.2278], ["C", 0.1667, 0.1667, 0.2278], ["C", 0.3333, 0.5, 0.2278], ["C", 0.5, 0.8333, 0.2278], ["C", 0.5, 0.3333, 0.2278], ["C", 0.6667, 0.6667, 0.2278], ["C", 0.8333, 0.0, 0.2278], ["C", 0.6667, 0.1667, 0.2278], ["C", 0.8333, 0.5, 0.2278], ["C", 0.0, 0.8333, 0.2278], ["C", 0.0, 0.3333, 0.2278], ["H", 0.1667, 0.6667, 0.2505], ["H", 0.3333, 0.0, 0.2505], ["H", 0.1667, 0.1667, 0.2505], ["H", 0.3333, 0.5, 0.2505], ["H", 0.5, 0.8333, 0.2505], ["H", 0.5, 0.3333, 0.2505], ["H", 0.6667, 0.6667, 0.2505], ["H", 0.8333, 0.0, 0.2505], ["H", 0.6667, 0.1667, 0.2505], ["H", 0.8333, 0.5, 0.2505], ["H", 0.0, 0.8333, 0.2505], ["H", 0.0, 0.3333, 0.2505], ["O", 0.448, 0.3603, 0.865], ["O", 0.8529, 0.9151, 0.9086], ["O", 0.0287, 0.6666, 0.6621], ["O", 0.8776, 0.7369, 0.6931], ["Zn", 0.2579, 0.5165, 0.8399], ["O", 0.845, 0.9465, 0.7565], ["Si", 0.0057, 0.6734, 0.629], ["Si", 0.7136, 0.717, 0.6937], ["O", 0.4003, 0.9256, 0.7988], ["O", 0.7261, 0.7765, 0.8457], ["O", 0.5333, 0.1887, 0.8904], ["O", 0.8129, 0.162, 0.6193], ["O", 0.7841, 0.0342, 0.8667], ["O", 0.9461, 0.4354, 0.773], ["Si", 0.7548, 0.9392, 0.7851], ["O", 0.1452, 0.3821, 0.8655], ["Si", 0.1414, 0.0819, 0.6401], ["Si", 0.1646, 0.994, 0.7012], ["O", 0.72, 0.3412, 0.6191], ["O", 0.7019, 0.8557, 0.7001], ["O", 0.2349, 0.18, 0.8287], ["O", 0.9199, 0.7334, 0.7467], ["O", 0.6653, 0.5921, 0.7195], ["Si", 0.8568, 0.4751, 0.8587], ["Zn", 0.7835, 0.0323, 0.7158], ["O", 0.2432, 0.5581, 0.7719], ["O", 0.6843, 0.0254, 0.9186], ["Si", 0.5828, 0.7219, 0.8255], ["Si", 0.8343, 0.623, 0.7199], ["O", 0.6656, 0.0217, 0.7778], ["O", 0.8169, 0.4189, 0.8253], ["O", 0.6467, 0.6415, 0.6635], ["O", 0.0972, 0.3836, 0.7313], ["Si", 0.8629, 0.4941, 0.7933], ["O", 0.0892, 0.1808, 0.6566], ["O", 0.6458, 0.3406, 0.9656], ["Si", 0.4521, 0.1732, 0.7335], ["O", 0.9872, 0.6439, 0.8564], ["O", 0.6842, 0.8208, 0.6167], ["Si", 0.7502, 0.3053, 0.7042], ["Zn", 0.1125, 0.1467, 0.79], ["O", 0.8115, 0.152, 0.9665], ["O", 0.257, 0.0548, 0.8756], ["O", 0.3085, 0.8331, 0.6632], ["O", 0.5236, 0.0035, 0.9648], ["O", 0.3119, 0.1253, 0.7139], ["O", 0.7251, 0.2673, 0.6699], ["Si", 0.1684, 0.7404, 0.6833], ["O", 0.4555, 0.2828, 0.7577], ["O", 0.496, 0.3837, 0.8079], ["O", 0.6714, 0.8652, 0.9651], ["O", 0.1562, 0.9955, 0.6667], ["Zn", 0.8761, 0.8439, 0.9421], ["O", 0.3695, 0.5685, 0.7219], ["Si", 0.1542, 0.4928, 0.9508], ["O", 0.5888, 0.2618, 0.7137], ["Si", 0.4178, 0.0791, 0.8677], ["Si", 0.1548, 0.0275, 0.8482], ["O", 0.5326, 0.8396, 0.8319], ["O", 0.2308, 0.7017, 0.8301], ["O", 0.4982, 0.5423, 0.6183], ["Si", 0.0411, 0.3653, 0.8911], ["O", 0.3648, 0.2055, 0.9642], ["O", 0.2923, 0.1563, 0.6209], ["O", 0.7212, 0.4838, 0.7768], ["Si", 0.8082, 0.2851, 0.6403], ["O", 0.9961, 0.9894, 0.8558], ["O", 0.9882, 0.6608, 0.8007], ["O", 0.006, 0.5339, 0.6147], ["O", 0.4427, 0.57, 0.8291], ["O", 0.5279, 0.3902, 0.9192], ["O", 0.5017, 0.4894, 0.9667], ["O", 0.0111, 0.0026, 0.9655], ["O", 0.1659, 0.8457, 0.7074], ["O", 0.0932, 0.9805, 0.7747], ["O", 0.4949, 0.7585, 0.6539], ["O", 0.1627, 0.3567, 0.9651], ["Si", 0.3927, 0.855, 0.8297], ["O", 0.8076, 0.2104, 0.7195], ["Si", 0.4927, 0.9428, 0.7699], ["O", 0.8602, 0.0149, 0.8127], ["O", 0.6563, 0.7702, 0.7939], ["Si", 0.4149, 0.2837, 0.8339], ["Si", 0.6713, 0.0115, 0.9521], ["O", 0.1765, 0.3701, 0.6181], ["Si", 0.1143, 0.3402, 0.6506], ["O", 0.2994, 0.6394, 0.9641], ["Si", 0.2108, 0.4941, 0.7074], ["Si", 0.3976, 0.6152, 0.7551], ["Si", 0.8265, 0.0441, 0.9006], ["Si", 0.58, 0.6879, 0.6382], ["O", 0.4842, 0.968, 0.6194], ["O", 0.4656, 0.7903, 0.7566], ["O", 0.9732, 0.3571, 0.6533], ["Si", 0.9771, 0.9071, 0.7499], ["O", 0.2218, 0.4339, 0.6763], ["O", 0.3135, 0.6851, 0.6155], ["O", 0.1671, 0.615, 0.7016], ["O", 0.8466, 0.4799, 0.7135], ["O", 0.3994, 0.9246, 0.8608], ["O", 0.9129, 0.3921, 0.8788], ["O", 0.4567, 0.036, 0.7479], ["Si", 0.5099, 0.3539, 0.9524], ["Si", 0.8371, 0.9515, 0.8456], ["O", 0.017, 0.4995, 0.9654], ["O", 0.0756, 0.2928, 0.7869], ["Si", 0.4006, 0.8174, 0.6381], ["O", 0.1447, 0.8186, 0.6157], ["O", 0.011, 0.9912, 0.6174], ["Si", 0.0844, 0.7245, 0.8289], ["O", 0.8589, 0.6692, 0.6172], ["O", 0.9621, 0.2068, 0.9058], ["O", 0.4649, 0.163, 0.837], ["O", 0.4887, 0.541, 0.7671], ["O", 0.1349, 0.481, 0.9171], ["Si", 0.5462, 0.4311, 0.7755], ["O", 0.1521, 0.897, 0.8301], ["Si", 0.0843, 0.412, 0.7655], ["O", 0.7204, 0.466, 0.8757], ["O", 0.8406, 0.6811, 0.9641], ["O", 0.0342, 0.9929, 0.7194], ["Si", 0.5615, 0.3553, 0.8878]]}, "structure_after_r2scan": {"lattice_angstrom": [[9.228, 5.328, 0.0], [-9.228, 5.328, 0.0], [0.0, 0.0, 46.989]], "sites_fractional": [["Si", 0.0016, 0.503, 0.5804], ["Si", 0.165, 0.8318, 0.5813], ["Si", 0.0021, 0.9977, 0.5831], ["Si", 0.1665, 0.3382, 0.5834], ["Si", 0.3308, 0.6682, 0.5814], ["Si", 0.3274, 0.1654, 0.5862], ["Si", 0.4997, 0.5056, 0.5841], ["Si", 0.6719, 0.8301, 0.5827], ["Si", 0.4992, 0.9939, 0.5842], ["Si", 0.6763, 0.3328, 0.5854], ["Si", 0.8371, 0.6652, 0.5827], ["Si", 0.8296, 0.1624, 0.5837], ["C", 0.1674, 0.6679, 0.5674], ["C", 0.3342, 0.0014, 0.5715], ["C", 0.1666, 0.1693, 0.5705], ["C", 0.3328, 0.501, 0.5695], ["C", 0.5035, 0.8318, 0.5696], ["C", 0.5017, 0.3334, 0.5745], ["C", 0.6694, 0.6638, 0.5695], ["C", 0.8355, 0.9997, 0.5706], ["C", 0.6637, 0.1627, 0.5705], ["C", 0.8322, 0.4982, 0.5688], ["C", 0.9995, 0.833, 0.5686], ["C", 0.9972, 0.3315, 0.5702], ["Si", 0.1667, 0.6669, 0.5285], ["Si", 0.3337, 0.0007, 0.5303], ["Si", 0.1668, 0.1672, 0.5301], ["Si", 0.3332, 0.5001, 0.5296], ["Si", 0.5009, 0.8332, 0.5296], ["Si", 0.5004, 0.3331, 0.5312], ["Si", 0.6673, 0.6658, 0.5296], ["Si", 0.8338, 0.0001, 0.5299], ["Si", 0.6657, 0.1658, 0.5301], ["Si", 0.8324, 0.4994, 0.5293], ["Si", 0.9994, 0.833, 0.5292], ["Si", 0.9992, 0.3325, 0.5298], ["C", 0.1667, 0.5, 0.5163], ["C", 0.3333, 0.8333, 0.5163], ["C", 0.1667, 1.0, 0.5163], ["C", 0.3333, 0.3333, 0.5163], ["C", 0.5, 0.6667, 0.5163], ["C", 0.5, 0.1667, 0.5163], ["C", 0.6667, 0.5, 0.5163], ["C", 0.8333, 0.8333, 0.5163], ["C", 0.6667, 1.0, 0.5163], ["C", 0.8333, 0.3333, 0.5163], ["C", 0.0, 0.6667, 0.5163], ["C", 0.0, 0.1667, 0.5163], ["Si", 0.1667, 0.5, 0.476], ["Si", 0.3333, 0.8333, 0.476], ["Si", 0.1667, 1.0, 0.476], ["Si", 0.3333, 0.3333, 0.476], ["Si", 0.5, 0.6667, 0.476], ["Si", 0.5, 0.1667, 0.476], ["Si", 0.6667, 0.5, 0.476], ["Si", 0.8333, 0.8333, 0.476], ["Si", 0.6667, 1.0, 0.476], ["Si", 0.8333, 0.3333, 0.476], ["Si", 0.0, 0.6667, 0.476], ["Si", 0.0, 0.1667, 0.476], ["C", 0.1667, 0.6667, 0.4626], ["C", 0.3333, 0.0, 0.4626], ["C", 0.1667, 0.1667, 0.4626], ["C", 0.3333, 0.5, 0.4626], ["C", 0.5, 0.8333, 0.4626], ["C", 0.5, 0.3333, 0.4626], ["C", 0.6667, 0.6667, 0.4626], ["C", 0.8333, 0.0, 0.4626], ["C", 0.6667, 0.1667, 0.4626], ["C", 0.8333, 0.5, 0.4626], ["C", 0.0, 0.8333, 0.4626], ["C", 0.0, 0.3333, 0.4626], ["Si", 0.1667, 0.6667, 0.4224], ["Si", 0.3333, 0.0, 0.4224], ["Si", 0.1667, 0.1667, 0.4224], ["Si", 0.3333, 0.5, 0.4224], ["Si", 0.5, 0.8333, 0.4224], ["Si", 0.5, 0.3333, 0.4224], ["Si", 0.6667, 0.6667, 0.4224], ["Si", 0.8333, 0.0, 0.4224], ["Si", 0.6667, 0.1667, 0.4224], ["Si", 0.8333, 0.5, 0.4224], ["Si", 0.0, 0.8333, 0.4224], ["Si", 0.0, 0.3333, 0.4224], ["C", 1.0, 0.5, 0.4092], ["C", 0.1667, 0.8333, 0.4092], ["C", 0.0, 0.0, 0.4092], ["C", 0.1667, 0.3333, 0.4092], ["C", 0.3333, 0.6667, 0.4092], ["C", 0.3333, 0.1667, 0.4092], ["C", 0.5, 0.5, 0.4092], ["C", 0.6667, 0.8333, 0.4092], ["C", 0.5, 1.0, 0.4092], ["C", 0.6667, 0.3333, 0.4092], ["C", 0.8333, 0.6667, 0.4092], ["C", 0.8333, 0.1667, 0.4092], ["Si", 1.0, 0.5, 0.3689], ["Si", 0.1667, 0.8333, 0.3689], ["Si", 0.0, 0.0, 0.3689], ["Si", 0.1667, 0.3333, 0.3689], ["Si", 0.3333, 0.6667, 0.3689], ["Si", 0.3333, 0.1667, 0.3689], ["Si", 0.5, 0.5, 0.3689], ["Si", 0.6667, 0.8333, 0.3689], ["Si", 0.5, 1.0, 0.3689], ["Si", 0.6667, 0.3333, 0.3689], ["Si", 0.8333, 0.6667, 0.3689], ["Si", 0.8333, 0.1667, 0.3689], ["C", 0.1667, 0.6667, 0.3554], ["C", 0.3333, 0.0, 0.3554], ["C", 0.1667, 0.1667, 0.3554], ["C", 0.3333, 0.5, 0.3554], ["C", 0.5, 0.8333, 0.3554], ["C", 0.5, 0.3333, 0.3554], ["C", 0.6667, 0.6667, 0.3554], ["C", 0.8333, 0.0, 0.3554], ["C", 0.6667, 0.1667, 0.3554], ["C", 0.8333, 0.5, 0.3554], ["C", 0.0, 0.8333, 0.3554], ["C", 0.0, 0.3333, 0.3554], ["H", 0.1667, 0.6667, 0.3327], ["H", 0.3333, 0.0, 0.3327], ["H", 0.1667, 0.1667, 0.3327], ["H", 0.3333, 0.5, 0.3327], ["H", 0.5, 0.8333, 0.3327], ["H", 0.5, 0.3333, 0.3327], ["H", 0.6667, 0.6667, 0.3327], ["H", 0.8333, 0.0, 0.3327], ["H", 0.6667, 0.1667, 0.3327], ["H", 0.8333, 0.5, 0.3327], ["H", 0.0, 0.8333, 0.3327], ["H", 0.0, 0.3333, 0.3327], ["Si", 0.9965, 0.497, 0.9999], ["Si", 0.1639, 0.8331, 0.0066], ["Si", 0.002, 0.0021, 0.9989], ["Si", 0.1653, 0.3339, 0.9999], ["Si", 0.3301, 0.6627, 0.9987], ["Si", 0.3359, 0.174, 0.9988], ["Si", 0.5006, 0.5004, 0.0008], ["Si", 0.6682, 0.8363, 0.0001], ["Si", 0.5032, 0.0, 0.9992], ["Si", 0.6647, 0.3337, 0.0005], ["Si", 0.8335, 0.6666, 0.9982], ["Si", 0.832, 0.1651, 0.0009], ["C", 0.1655, 0.666, 0.0132], ["C", 0.3344, 0.0022, 0.011], ["C", 0.1685, 0.169, 0.0125], ["C", 0.3332, 0.5005, 0.0133], ["C", 0.4965, 0.8306, 0.0125], ["C", 0.5, 0.3341, 0.0147], ["C", 0.6675, 0.6689, 0.0126], ["C", 0.8346, 0.0003, 0.014], ["C", 0.6652, 0.1671, 0.0137], ["C", 0.8329, 0.5, 0.0126], ["C", 0.9986, 0.8333, 0.0138], ["C", 0.9983, 0.3323, 0.0137], ["Si", 0.1663, 0.666, 0.0541], ["Si", 0.3342, 0.0012, 0.0537], ["Si", 0.1672, 0.1678, 0.053], ["Si", 0.3338, 0.5002, 0.0534], ["Si", 0.4994, 0.8322, 0.0531], ["Si", 0.4996, 0.3336, 0.0539], ["Si", 0.6669, 0.6671, 0.053], ["Si", 0.8339, 0.0001, 0.0535], ["Si", 0.6665, 0.1667, 0.0535], ["Si", 0.8329, 0.4997, 0.0531], ["Si", 0.9989, 0.8329, 0.0541], ["Si", 0.999, 0.3323, 0.0535], ["C", 0.1667, 0.5, 0.0669], ["C", 0.3333, 0.8333, 0.0669], ["C", 0.1667, 1.0, 0.0669], ["C", 0.3333, 0.3333, 0.0669], ["C", 0.5, 0.6667, 0.0669], ["C", 0.5, 0.1667, 0.0669], ["C", 0.6667, 0.5, 0.0669], ["C", 0.8333, 0.8333, 0.0669], ["C", 0.6667, 1.0, 0.0669], ["C", 0.8333, 0.3333, 0.0669], ["C", 0.0, 0.6667, 0.0669], ["C", 0.0, 0.1667, 0.0669], ["Si", 0.1667, 0.5, 0.1072], ["Si", 0.3333, 0.8333, 0.1072], ["Si", 0.1667, 1.0, 0.1072], ["Si", 0.3333, 0.3333, 0.1072], ["Si", 0.5, 0.6667, 0.1072], ["Si", 0.5, 0.1667, 0.1072], ["Si", 0.6667, 0.5, 0.1072], ["Si", 0.8333, 0.8333, 0.1072], ["Si", 0.6667, 1.0, 0.1072], ["Si", 0.8333, 0.3333, 0.1072], ["Si", 0.0, 0.6667, 0.1072], ["Si", 0.0, 0.1667, 0.1072], ["C", 0.1667, 0.6667, 0.1206], ["C", 0.3333, 0.0, 0.1206], ["C", 0.1667, 0.1667, 0.1206], ["C", 0.3333, 0.5, 0.1206], ["C", 0.5, 0.8333, 0.1206], ["C", 0.5, 0.3333, 0.1206], ["C", 0.6667, 0.6667, 0.1206], ["C", 0.8333, 0.0, 0.1206], ["C", 0.6667, 0.1667, 0.1206], ["C", 0.8333, 0.5, 0.1206], ["C", 0.0, 0.8333, 0.1206], ["C", 0.0, 0.3333, 0.1206], ["Si", 0.1667, 0.6667, 0.1608], ["Si", 0.3333, 0.0, 0.1608], ["Si", 0.1667, 0.1667, 0.1608], ["Si", 0.3333, 0.5, 0.1608], ["Si", 0.5, 0.8333, 0.1608], ["Si", 0.5, 0.3333, 0.1608], ["Si", 0.6667, 0.6667, 0.1608], ["Si", 0.8333, 0.0, 0.1608], ["Si", 0.6667, 0.1667, 0.1608], ["Si", 0.8333, 0.5, 0.1608], ["Si", 0.0, 0.8333, 0.1608], ["Si", 0.0, 0.3333, 0.1608], ["C", 1.0, 0.5, 0.174], ["C", 0.1667, 0.8333, 0.174], ["C", 0.0, 0.0, 0.174], ["C", 0.1667, 0.3333, 0.174], ["C", 0.3333, 0.6667, 0.174], ["C", 0.3333, 0.1667, 0.174], ["C", 0.5, 0.5, 0.174], ["C", 0.6667, 0.8333, 0.174], ["C", 0.5, 1.0, 0.174], ["C", 0.6667, 0.3333, 0.174], ["C", 0.8333, 0.6667, 0.174], ["C", 0.8333, 0.1667, 0.174], ["Si", 1.0, 0.5, 0.2143], ["Si", 0.1667, 0.8333, 0.2143], ["Si", 0.0, 0.0, 0.2143], ["Si", 0.1667, 0.3333, 0.2143], ["Si", 0.3333, 0.6667, 0.2143], ["Si", 0.3333, 0.1667, 0.2143], ["Si", 0.5, 0.5, 0.2143], ["Si", 0.6667, 0.8333, 0.2143], ["Si", 0.5, 1.0, 0.2143], ["Si", 0.6667, 0.3333, 0.2143], ["Si", 0.8333, 0.6667, 0.2143], ["Si", 0.8333, 0.1667, 0.2143], ["C", 0.1667, 0.6667, 0.2278], ["C", 0.3333, 0.0, 0.2278], ["C", 0.1667, 0.1667, 0.2278], ["C", 0.3333, 0.5, 0.2278], ["C", 0.5, 0.8333, 0.2278], ["C", 0.5, 0.3333, 0.2278], ["C", 0.6667, 0.6667, 0.2278], ["C", 0.8333, 0.0, 0.2278], ["C", 0.6667, 0.1667, 0.2278], ["C", 0.8333, 0.5, 0.2278], ["C", 0.0, 0.8333, 0.2278], ["C", 0.0, 0.3333, 0.2278], ["H", 0.1667, 0.6667, 0.2505], ["H", 0.3333, 0.0, 0.2505], ["H", 0.1667, 0.1667, 0.2505], ["H", 0.3333, 0.5, 0.2505], ["H", 0.5, 0.8333, 0.2505], ["H", 0.5, 0.3333, 0.2505], ["H", 0.6667, 0.6667, 0.2505], ["H", 0.8333, 0.0, 0.2505], ["H", 0.6667, 0.1667, 0.2505], ["H", 0.8333, 0.5, 0.2505], ["H", 0.0, 0.8333, 0.2505], ["H", 0.0, 0.3333, 0.2505], ["O", 0.4418, 0.3265, 0.8655], ["O", 0.85, 0.8958, 0.9085], ["O", 0.0422, 0.6567, 0.662], ["O", 0.8761, 0.7102, 0.6916], ["Zn", 0.2798, 0.4967, 0.8453], ["O", 0.8493, 0.9038, 0.7575], ["Si", 0.0103, 0.6673, 0.6293], ["Si", 0.711, 0.6873, 0.6939], ["O", 0.4079, 0.9014, 0.8], ["O", 0.7349, 0.7568, 0.848], ["O", 0.5323, 0.1641, 0.8921], ["O", 0.8153, 0.156, 0.6187], ["O", 0.7934, 0.0203, 0.8667], ["O", 0.9494, 0.3932, 0.774], ["Si", 0.76, 0.9031, 0.7854], ["O", 0.1441, 0.3617, 0.8671], ["Si", 0.144, 0.0781, 0.6403], ["Si", 0.172, 0.9836, 0.7015], ["O", 0.7209, 0.3347, 0.6193], ["O", 0.6979, 0.822, 0.7035], ["O", 0.2434, 0.1485, 0.827], ["O", 0.9263, 0.6997, 0.7446], ["O", 0.667, 0.556, 0.718], ["Si", 0.8556, 0.445, 0.8586], ["Zn", 0.7959, 0.0045, 0.7161], ["O", 0.2413, 0.4899, 0.7736], ["O", 0.6871, 0.0146, 0.9183], ["Si", 0.5931, 0.6967, 0.8273], ["Si", 0.8378, 0.5932, 0.7178], ["O", 0.6652, 0.9778, 0.7761], ["O", 0.8209, 0.385, 0.8256], ["O", 0.6421, 0.6257, 0.6631], ["O", 0.0953, 0.3745, 0.7277], ["Si", 0.8701, 0.4578, 0.7934], ["O", 0.0885, 0.1747, 0.6567], ["O", 0.6467, 0.3364, 0.9658], ["Si", 0.4571, 0.1373, 0.7353], ["O", 0.9873, 0.6128, 0.8562], ["O", 0.6878, 0.8156, 0.6169], ["Si", 0.7554, 0.276, 0.7037], ["Zn", 0.1353, 0.1142, 0.787], ["O", 0.8106, 0.1477, 0.9663], ["O", 0.2607, 0.0256, 0.8749], ["O", 0.3194, 0.8377, 0.6628], ["O", 0.5245, 0.9998, 0.9645], ["O", 0.3214, 0.1072, 0.7153], ["O", 0.7175, 0.2409, 0.6695], ["Si", 0.1827, 0.7352, 0.6827], ["O", 0.4606, 0.2396, 0.7613], ["O", 0.5099, 0.3611, 0.8095], ["O", 0.671, 0.8609, 0.9651], ["O", 0.1628, 0.9952, 0.6672], ["Zn", 0.8777, 0.8344, 0.9427], ["O", 0.3726, 0.5353, 0.7226], ["Si", 0.1529, 0.4882, 0.9512], ["O", 0.5999, 0.2297, 0.7173], ["Si", 0.4237, 0.0526, 0.8686], ["Si", 0.1587, 0.9985, 0.8476], ["O", 0.5375, 0.8109, 0.8324], ["O", 0.2378, 0.6765, 0.8314], ["O", 0.497, 0.5392, 0.618], ["Si", 0.0398, 0.3455, 0.8926], ["O", 0.3648, 0.2005, 0.9642], ["O", 0.2936, 0.1536, 0.621], ["O", 0.7296, 0.4489, 0.7768], ["Si", 0.8057, 0.2736, 0.6401], ["O", 0.0051, 0.9724, 0.8562], ["O", 0.9969, 0.6244, 0.8005], ["O", 0.0086, 0.528, 0.6146], ["O", 0.4554, 0.5432, 0.832], ["O", 0.5298, 0.3754, 0.9189], ["O", 0.5024, 0.484, 0.9661], ["O", 0.0094, 0.9969, 0.9655], ["O", 0.1692, 0.8335, 0.7068], ["O", 0.1044, 0.9389, 0.7736], ["O", 0.502, 0.7577, 0.6541], ["O", 0.1616, 0.3525, 0.9654], ["Si", 0.3991, 0.8288, 0.8306], ["O", 0.8212, 0.1832, 0.7166], ["Si", 0.4905, 0.9019, 0.7704], ["O", 0.8606, 0.9851, 0.8131], ["O", 0.6628, 0.735, 0.7955], ["Si", 0.4215, 0.2544, 0.834], ["Si", 0.6719, 0.0064, 0.9519], ["O", 0.1731, 0.3626, 0.6177], ["Si", 0.1128, 0.3333, 0.6501], ["O", 0.2977, 0.6356, 0.964], ["Si", 0.2212, 0.4854, 0.7062], ["Si", 0.3958, 0.5687, 0.7565], ["Si", 0.8285, 0.0281, 0.9008], ["Si", 0.5824, 0.6824, 0.6383], ["O", 0.4924, 0.9683, 0.6191], ["O", 0.4492, 0.7399, 0.7607], ["O", 0.9707, 0.349, 0.6535], ["Si", 0.9835, 0.8724, 0.7495], ["O", 0.2278, 0.4314, 0.6744], ["O", 0.3195, 0.6855, 0.6156], ["O", 0.2002, 0.622, 0.7017], ["O", 0.8535, 0.4522, 0.7114], ["O", 0.4086, 0.8994, 0.8619], ["O", 0.9069, 0.3625, 0.88], ["O", 0.4536, 0.9917, 0.7475], ["Si", 0.5105, 0.3473, 0.9524], ["Si", 0.8443, 0.9319, 0.8464], ["O", 0.0161, 0.4957, 0.9655], ["O", 0.0495, 0.2143, 0.7752], ["Si", 0.41, 0.8185, 0.6379], ["O", 0.1467, 0.8142, 0.616], ["O", 0.014, 0.988, 0.6176], ["Si", 0.0887, 0.6926, 0.829], ["O", 0.8631, 0.664, 0.6177], ["O", 0.9663, 0.1879, 0.9075], ["O", 0.4759, 0.138, 0.8381], ["O", 0.4983, 0.5041, 0.7667], ["O", 0.1315, 0.4692, 0.9175], ["Si", 0.5555, 0.3959, 0.7764], ["O", 0.1496, 0.8644, 0.83], ["Si", 0.079, 0.364, 0.7625], ["O", 0.7162, 0.437, 0.8743], ["O", 0.8422, 0.6734, 0.9645], ["O", 0.0373, 0.9718, 0.7199], ["Si", 0.5601, 0.3301, 0.8881]]}, "definitions": "The barrier for holes is the channel's valence edge less the insulator's, and that for electrons is the insulator's conduction edge less the channel's. By our own rule, the glass's valence edge passes over one filled level for every 20 anions, which in oxides usually puts it 0.2 to 0.7 eV under the highest, and with nitrogen can put it further. Its conduction edge passes over up to as many empty levels that are spread over fewer than ten atoms.", "run_times": ["r²SCAN and HSE06 on the channel's crystal (8 atoms): 8 s on 16 vCPUs (Intel Xeon).", "melt, quench and vibrations of the glass with PET-MAD, 6 runs (116 atoms): 1,247 to 2,965 s each on 4 vCPUs (AMD EPYC, Intel Xeon).", "r²SCAN relaxation of the glass in the DFT code, 6 runs (116 atoms): 167 to 259 s each on 16 vCPUs (AMD EPYC, Intel Xeon).", "levels of the glass in the DFT code, once with HSE06 and twice with dielectric-dependent PBE0, 6 runs (116 atoms): 216 to 389 s each on 16 vCPUs (AMD EPYC, Intel Xeon).", "melt and quench of the insulator on the channel with PET-MAD, 10 runs (290 atoms): 1,285 to 1,750 s each on 16 vCPUs (AMD EPYC).", "r²SCAN relaxation of the stack in the DFT code, 10 runs (386 atoms): 127 to 321 s each on 16 vCPUs (AMD EPYC, Intel Xeon)."]}